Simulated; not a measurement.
{"formula": "InAsSe", "space_group": "Pnma", "property": "spin–orbit splittings at the band edges", "method": {"name": "r²SCAN with spin–orbit coupling", "program": "dft", "known_error": "In our tests on 11 semiconductors with no atom heavier than tellurium, r²SCAN's split-off energies were typically 5% under the measured ones (in Carrier and Wei, arXiv:cond-mat/0403409), while its gaps are usually too narrow, and its spin splittings have had only one test against measurement (Sakano et al., arXiv:1205.3005)."}, "notes": ["The bands, and so the gap, were made self-consistent with spin–orbit coupling, with no atom moved.", "The crystal has an inversion, which with time reversal keeps every level twofold, so no band's spins are split.", "Coordinates of k are in the reciprocal axes of the conventional cell."], "caution": "The crystal's structure or ground state is in some doubt; see the notes after the results.", "values": {"r²SCAN_gap_without_the_coupling_eV": 0.94, "r²SCAN_gap_with_the_coupling_eV": 0.93, "valence_top_at": "near k = (0, 0, 0.48)", "conduction_bottom_at": "near k = (0, 0, 0.41)", "valence_spin_splitting_meV": 0, "valence_spin_splitting_coefficient_α_eV_Å": 0, "conduction_spin_splitting_meV": 0, "conduction_spin_splitting_coefficient_α_eV_Å": 0}, "structure": {"cell": {"a": 7.496, "b": 3.895, "c": 11.003}, "sites": [["In", "4c", 0.1605, 0.25, 0.0845], ["As", "4c", 0.0074, 0.25, 0.4242], ["Se", "4c", 0.0491, 0.25, 0.8461]], "relaxed_in": "r²SCAN+rVV10", "starting_structure": "a calculated one from the Alexandria database"}, "ground_state": {"method": "r²SCAN+rVV10", "program": "dft", "energy_above_hull_meV_per_atom": 41, "magnetic_order": "none"}, "notes_on_the_results": {"notes": ["Without the coupling, neither edge is a threefold level that lies clear of the other bands, so no split-off energy is given.", "The remaining notes are on the crystal's structure and ground state.", "At its size, the gap in r²SCAN+rVV10 is typically 20 to 40% too narrow, by our tests, and can be under half the real one."]}, "run_times": {"this_property": ["r²SCAN single point, 2 runs (12 atoms): 6 s (30 k-points) and 15 s (120 k-points) on 4 vCPUs (AMD EPYC).", "r²SCAN single point with band energies (12 atoms, 30 k-points, bands at 67 k-points): 8 s on 16 vCPUs (AMD EPYC).", "r²SCAN single point with band energies, 3 runs (12 atoms, 30 k-points): from 7 s (bands at 7 k-points) to 10 s (bands at 17 k-points) on 4 vCPUs (AMD EPYC), summing to 25 s.", "r²SCAN+SOC single point with band energies (12 atoms, 30 k-points, with a search for the band edges over many further k-points): 22 s on 16 vCPUs (AMD EPYC).", "Together these used 11 vCPU-minutes."]}}